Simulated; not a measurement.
{"formula": "BiCrSbO6", "space_group": "P4_2nm", "property": "a calculation that gave no result", "of": {"calculation": "magnetocrystalline anisotropy", "settings": {"functional": "r2SCAN", "self-consistent": false}}, "method": {"name": "magnetocrystalline anisotropy, for the crystal as relaxed in r²SCAN+U (U = 1 eV on Cr)", "program": "dft"}, "notes": ["The remaining notes are on the crystal's structure and ground state.", "A non-collinear magnetic order, of which none was calculated, may be lower.", "In our tests on oxides, the gap in r²SCAN with a U missed measured ones by 0.5 eV on average, and was about as often too wide as too narrow.", "r²SCAN+U can choose the wrong magnetic order, or give one to a crystal that really has none."], "caution": "The crystal's structure or ground state is in some doubt; see the notes after the results.", "structure": {"cell": {"a": 4.777, "c": 9.63}, "sites": [["Bi", "2a", 0, 0, 0], ["Cr", "2a", 0, 0, 0.3305], ["Sb", "2a", 0, 0, 0.6674], ["O", "4c", 0.1752, 0.1752, 0.5001], ["O", "4c", 0.2032, 0.2032, 0.8174], ["O", "4c", 0.2028, 0.2028, 0.1816]], "relaxed_in": "r²SCAN+U (U = 1 eV on Cr)", "starting_structure": "a calculated one from the Alexandria database"}, "ground_state": {"method": "r²SCAN+U", "program": "dft", "energy_above_hull_meV_per_atom": 121, "magnetic_order": "antiferromagnetic"}, "notes_on_the_results": {"notes": ["The anisotropy is not settled, since the spins' response to spin–orbit coupling comes out unstable. An unstable response may be the method's fault, or the calculated collinear order may be no minimum.", "The remaining notes are on the crystal's structure and ground state.", "The ground state's band edges weren't searched for again with spin–orbit coupling, so its gap with that may be too wide."]}, "run_times": {"this_calculation": ["r²SCAN single point with force-theorem magnetic anisotropy, stopped by an error, 3 runs (36 atoms, 32 k-points, spin-polarised): 2.6 to 3.1 min each on 16 vCPUs (AMD EPYC), summing to 8.8 min."]}}